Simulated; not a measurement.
{"film": "amorphous In–Ga–Zn oxide (In:Ga:Zn = 1:4:1)", "defect": "a doubly ionised oxygen vacancy", "series": "Oxygen vacancies in whole cells of amorphous In–Ga–Zn oxides, from film to film", "method": "Plane-wave PAW DFT in our DFT code, at the one k-point (¼, ¼, ¼) and at the film's own fixed lattice. r²SCAN found the structures, with the middle of a smooth cutoff at 330 eV in the searches and then at 540 eV. HSE06, DD-PBE0 and HISS are single points at those structures, at 510 eV. DD-PBE0 has 1/ε∞ = 0.294 of exact exchange, by the film's calculated ε∞, and HISS is a double range-separated hybrid. An even number of electrons was relaxed without spin, and then tested for a lower magnetic state in r²SCAN, but not in the hybrids. \"HSE06, relaxed\" has each structure converged again in HSE06. The search alone was at the k-point (½, ½, ½). A site is named by the metals about its O in the perfect film. A vacancy's site is the O's place that is left over when all O are matched to those by the least movement. The vacancy was relaxed at every O, and again with each near O halfway into it. Further starts came from a learned potential, which relaxed nine hard shakes at every O, and annealed the 16 lowest sites for 16 ps at up to 900 K. The neutral vacancy was relaxed at every O and about the lowest ionised forms, with metals drawn together, but had no anneal of its own, which may raise the level. A neutral form counts only if it keeps its electrons, though one that gives them to the conduction band may lie lower. A minimum or a hop wasn't kept if its atoms that move over 0.5 Å (16 or more, for a neutral form) form a chain across the cell, and so join their own images. A glass can relax for good when it's disturbed. So at low or limiting minima the defect was undone and the film relaxed, and any gain of over 0.05 eV was added back there, and at each minimum that is nearer to that film than to the first. That test can miss a gain, so a low site may still owe some of its depth to one. It can also find a gain that a form hadn't taken, which puts that form too high. A vacancy's O was put back in its own place and in other holes, 24 of them for the lowest sites. A minimum's chain across the cell was counted from the first film. But once the search had ended, up to two refused minima of charge +2 were tested further, if they lay over 0.05 eV under the lowest and had no chain as counted from a film that had relaxed for good. Each was kept if it stayed that low after more tests for a gain, and also after allowing for its change against plain vacancies in a cell four times as large. A gain that those tests found was also added back at any kept minimum that is nearer to its film than to every earlier one. The table's energies are r²SCAN single points at 540 eV on the search's structures. An O's lowest minimum may also be one that the search for hops came upon, and the low sites were searched hardest. The cell's lowest were relaxed again at 540 eV. A linear fit of ours, of the hybrids' energies to interatomic distances, then picked any further minima of charge +2 that a hybrid might put under the lowest, and up to three of those were converged too. One was passed over if it lay in another relaxed film, or if its own or a neighbour's undoing showed a gain in r²SCAN, or by that fit one of over half its depth in a hybrid. No value is the fit's. A formation energy has the Fermi level at the same method's conduction edge, with the atoms at rest, counts O from ½O₂ and H from ½H₂, and has Kumagai and Oba's correction for a charge's images, as the mean over the cell's converged structures at that charge. The level is the Fermi level at which the lowest forms that were found at the two charges tie, wherever they lie in the cell. It's counted from that edge, so one in the gap is negative. Lengths, charges and harmonic wavenumbers are r²SCAN's. In, Ga and Zn count as bonded to O within 2.65, 2.35 and 2.5 Å, and to H within 2.45, 2.2 and 2.25. A bond to O is broken or made if it passes that by 0.15 Å on both sides.", "film's_making": "The film is modelled by 8 cubic, periodic and stoichiometric cells of 174 atoms, with no surface and no hydrogen of their own. A learned potential cooled each from a melt, at 10 K/ps from 1,900 to 700 K, at no pressure. r²SCAN relaxed the cells to zero pressure, though a cube keeps a shear stress of about 1 GPa, and aged them: it put a vacancy (neutral, and +2) or a proton at each O, or a hydride beside each metal atom, relaxed, undid that and relaxed again, and kept any form that was over 0.04 eV lower with no O–O or metal–metal bond. A wider search can still find lower ones. A sputtered or ALD film isn't made so, and its structure may differ.", "known_errors": "In six cells of different compositions, r²SCAN's search for the ionised vacancy went on with more starts at every O, about 65% more hops and a longer anneal at 1,000 K, which lowered the lowest site in two, by 0.05 and 0.15 eV (2 and 10% of the long-range barrier). None of those cells was of lowered density. A minimum that is nearer to several relaxed films than to the first takes the greatest of their gains, which may be too much. At the search's own sites every method takes r²SCAN's gain, which the lowest has in about a third of the cells. Some of a site's depth in a hybrid may be a gain of the film's that r²SCAN lacks. The remaining tests were of defects at single sites in such films. Forms in five compositions were relaxed again in cells eight times as large, in r²SCAN at the lower cutoff and with no new search. Some bare vacancies then gave their electrons to the band, and fell by 0.4 to 1.5 eV (30% of r²SCAN's gap or more), so the small cell can hold forms that a film wouldn't. They were all three neutral ones whose filled level lay within 0.3 eV of the conduction edge, three of 13 from there to 0.7, and seven of nine at +1 within 0.6, but none of 13 deeper forms. With electrons kept at the defect, 39 levels moved by 0.05 eV (root mean square; 4% of that gap), and 81 formation energies by 0.06, but 20 others, in which more than five atoms move over 0.5 Å, by 0.18 (15%). At the same structures, 16 r²SCAN levels differed in VASP by 0.04 eV, and 40 formation energies by 0.07 (root mean squares; 3 and 5% of the gap). From each method's conduction edge, 29 levels lay on average 0.57 eV higher in r²SCAN than in the RPA with G₀W₀'s edge, and 0.40 higher in HSE06 (19 and 14% of G₀W₀'s gap). DD-PBE0's and HISS's differed from the RPA's by 2 and 5% of it (root mean squares), though their gaps are 17% wider.", "lab_check": "We found no measured thermodynamic level or formation energy of this defect in an amorphous film, so those and their trends with composition are unchecked. In crystalline ZnO, each method makes the vacancy deep, with no stable +1 charge, as is observed. Its filled level's depth there was 32% (1.0 eV) less than its absorption peak's energy in HSE06, which misses our bar of 0.8 eV, and 9 to 11% less in DD-PBE0 and HISS. With no bar set, 53 neutral vacancies' filled levels in amorphous InGaZnO₄ were compared with the mean optical depths of states in two sorts of transistor, which were put down to vacancies only by comparison with DFT. On average HSE06's were 17 and 31% too shallow, DD-PBE0's 36 and 13% too deep, and HISS's within 15%. HSE06's gap of amorphous InGaZnO₄ is 21% under measured ones, and DD-PBE0's and HISS's are 8 to 9% over.", "cell": {"name": "cell 5", "atoms": "In12 Ga48 Zn12 O102", "side_Å": 12.86, "film's_density_g/cm³": 5.53, "defects_per_cm³": "5e+20"}, "table_in_r²SCAN": {"columns": "the O that was taken out and its metals; after a plain relaxation, the O whose place is vacant, the furthest move of an atom in Å and the energy; and the energy of the lowest minimum that was found with the first O's place vacant. Energies are in eV, over the table's lowest.", "rows": ["72 Ga3 72 0.8 3.70 3.70", "73 InGa2Zn 73 1.3 2.53 1.80", "74 Ga2Zn2 74 1.3 1.50 1.50", "75 Ga2Zn2 75 1.0 2.53 2.53", "76 InGa2 76 1.4 2.19 2.19", "77 InGaZn 77 0.8 2.20 1.98", "78 InGa3 78 0.6 1.53 1.38", "79 InGa3 79 0.3 0.73 0.13", "80 Ga3 80 2.1 1.54 1.54", "81 InGaZn 81 0.8 3.28 3.25", "82 InGa3 82 1.0 2.62 1.63", "83 InGa2 83 0.5 1.72 1.72", "84 Ga2Zn 84 0.8 0.74 0.74", "85 InGa2 85 0.8 0.79 0.56", "86 Ga2Zn 86 1.0 2.56 2.56", "87 InGa2 87 1.4 1.14 0.75", "88 InGa2 88 0.9 2.66 2.58", "89 InGaZn 89 0.9 0.82 0.77", "90 Ga3 90 0.8 2.26 1.18", "91 In2Ga 91 1.0 1.63 1.63", "92 GaZn2 92 1.2 0.39 0.39", "93 InGa2 93 1.8 1.72 1.72", "94 Ga2Zn 96 2.7 1.12 2.28", "96 InGa2 96 0.8 0.78 0.76", "97 InGa2 97 1.4 2.35 2.35", "98 Ga3 98 1.2 2.40 2.40", "99 Ga3 99 0.8 2.24 1.88", "100 Ga3 100 1.0 1.27 0.69", "101 In2Ga 101 1.0 1.88 1.33", "102 Ga3Zn 79 2.4 0.73 2.56", "103 InGaZn 132 2.2 2.02 2.67", "104 Ga3 104 0.5 1.56 0.70", "105 Ga3 105 0.9 1.39 1.38", "106 In2GaZn 106 1.1 1.87 1.87", "107 Ga2Zn 107 1.1 1.95 1.67", "108 Ga2Zn 108 1.3 3.43 3.43", "109 Ga2Zn 109 0.8 2.17 2.17", "110 Ga3 110 1.4 1.00 1.00", "111 Ga2Zn 111 0.9 1.51 1.51", "112 InGa2Zn 112 1.2 2.03 1.77", "113 InGa2 96 2.3 0.78 3.26", "114 InGa2 114 0.9 1.08 0.31", "115 Ga3 115 1.1 3.52 2.98", "116 Ga3Zn 79 2.9 0.73 1.74", "117 In2Zn 117 1.2 1.41 1.41", "118 InGaZn 118 0.8 1.78 0.11", "119 Ga3 119 0.6 2.15 2.12", "120 InGa2 120 1.0 2.95 2.95", "121 InGa2 159 1.8 0.65 1.22", "122 Ga2Zn 122 1.6 1.78 1.78", "123 InGa2Zn 123 0.8 2.87 2.76", "124 InGa2 79 2.0 0.42 none", "125 InGaZn2 125 0.7 3.36 2.64", "126 Ga2Zn 126 1.6 1.65 1.65", "127 InGa2 127 1.1 3.11 1.88", "128 In2Ga 128 0.6 1.12 1.12", "129 Ga3 79 2.3 0.73 0.60", "130 InGaZn 130 1.1 2.07 1.26", "131 Ga3 131 1.6 2.21 1.93", "132 In2Ga 132 1.3 1.43 1.43", "133 Ga3Zn 133 0.5 2.00 1.30", "134 Ga3 134 1.2 1.27 1.23", "135 InGa2 135 0.7 0.90 0.90", "136 InGa2 136 1.0 2.86 2.59", "137 In2Ga 137 1.2 1.58 1.58", "138 Ga2Zn 138 0.8 1.31 0.97", "139 InGa2 111 1.9 1.85 none", "140 Ga2Zn 140 0.6 1.76 1.76", "141 InGa3 141 0.6 1.19 1.15", "142 In2Ga2 159 2.0 0.25 0.82", "143 InGa2 143 0.6 2.65 2.48", "144 GaZn2 156 1.9 1.92 none", "145 InGaZn 145 1.1 0.00 0.00", "146 Ga3 146 1.2 2.74 2.33", "147 Ga3 148 1.7 2.67 none", "148 Ga2Zn 148 0.6 3.65 2.01", "149 InGa2 149 1.3 2.41 2.41", "150 Ga3 150 1.7 2.71 2.32", "151 Ga3 151 1.0 2.53 2.11", "152 Ga3Zn 152 0.8 2.68 2.23", "153 GaZn2 153 0.5 2.23 1.23", "154 Ga3 154 1.3 1.90 1.74", "155 InGa2 155 0.8 2.90 2.27", "156 InGaZn 156 0.6 1.62 1.62", "157 InGaZn 157 1.1 1.66 1.55", "158 Ga3 158 1.1 3.87 3.62", "159 InGa2 118 1.5 0.97 0.00", "160 Ga3 160 1.3 1.23 1.13", "161 Ga2Zn 161 0.8 1.98 1.98", "162 InGa2Zn 162 1.2 2.36 1.95", "163 InGaZn 163 0.8 2.43 1.87", "164 InGa2 164 1.2 0.76 0.58", "165 InGaZn 165 1.4 1.34 1.34", "167 InGa2 167 1.4 2.24 2.24", "168 InGa2Zn 168 0.9 2.23 2.23", "169 InGa2 169 0.8 2.88 2.88", "170 InGa3 170 0.7 1.89 1.01", "171 InGa2Zn 171 0.7 1.03 0.46", "172 InGa2Zn 172 0.5 2.02 2.02", "173 In2Ga2 173 0.7 2.33 2.05"], "after_a_plain_relaxation": {"mean_eV": 1.87, "standard_deviation_eV": 0.83, "mean_by_metals_eV": {"GaZn2": "1.51 at 3 sites", "In2Ga": "1.53 at 5 sites", "Ga3Zn": "1.54 at 4 sites", "InGa3": "1.59 at 5 sites", "InGaZn": "1.75 at 11 sites", "InGa2": "1.78 at 24 sites", "Ga2Zn": "1.97 at 13 sites", "Ga3": "2.14 at 21 sites", "InGa2Zn": "2.15 at 7 sites"}}}, "O_whose_plain_relaxation_failed_or_spanned_the_cell": {"Ga2Zn2": 2}, "cell's_gap_eV": {"r²SCAN": 1.69, "HSE06": 2.87, "DD-PBE0": 4.02, "HISS": 3.81, "HSE06, relaxed": 2.9}, "lowest_at_charge_+2": [{"site": "O 145 (InGaZn)", "its_metals_in_the_perfect_film_(and_how_many_O_each_has)": "Ga at 1.83 Å (4 O), Zn at 2.08 Å (5 O), In at 2.09 Å (5 O)", "film's_change": {"furthest_move": "Ga by 1.15 Å", "move_over_0.5_Å": "1 Ga, 2 Zn and 2 O", "bonds_broken": "1 Ga–O and 2 Zn–O", "bonds_made": "1 Ga–O and 2 Zn–O"}, "atoms_within_3.5_Å_xyz": "In 1.61 1.44 1.16; O 1.40 -1.61 -1.45; O 0.79 -0.07 2.46; O -2.54 -0.51 -1.29; O -0.57 -2.39 1.55; O 1.69 1.23 -2.08; O -2.57 1.18 0.91; O -1.12 2.36 -1.44; Ga -2.52 1.29 -0.93; Zn 0.73 -2.89 -0.07; O -0.03 2.63 1.60; Ga 1.23 -0.41 -2.80; Ga -1.22 -1.13 2.76; Ga -1.52 -1.74 -2.27; O 3.23 0.58 0.35; Ga -1.63 1.92 2.27; O -1.12 -3.07 -0.96; O -0.58 -0.60 -3.35", "formation_energy_eV": {"r²SCAN": 2.42, "HSE06": 2.62, "DD-PBE0": 3.59, "HISS": 3.53, "HSE06, relaxed": 2.66}}, {"site": "O 159 (InGa2)", "its_metals_in_the_perfect_film_(and_how_many_O_each_has)": "Ga at 1.81 Å (4 O), In at 2.04 Å (5 O), Ga at 2.04 Å (5 O)", "film's_change": {"furthest_move": "Ga by 1.72 Å", "move_over_0.5_Å": "5 Ga, 4 O, 1 Zn and 1 In", "bonds_broken": "3 In–O, 3 Ga–O and 1 Zn–O", "bonds_made": "2 In–O, 5 Ga–O and 1 Zn–O"}, "atoms_within_3.5_Å_xyz": "O -0.55 -1.48 -0.81; O -1.13 1.17 0.81; In -1.68 0.22 -1.00; Ga -0.27 0.57 2.25; Ga -0.81 -2.24 0.80; O 1.44 -0.10 2.10; O -1.15 -1.13 2.28; O 2.09 0.81 -1.67; Ga 1.74 2.44 -0.92; O 0.99 -2.76 1.22; O 2.14 2.28 0.87; O 2.52 -1.87 -1.13; O -0.52 0.90 -3.21; O 0.13 3.17 -1.13; Zn -0.59 -2.07 -2.65; Ga 3.33 -0.29 -0.88; O -2.38 2.08 -1.41", "formation_energy_eV": {"r²SCAN": 2.42, "HSE06": 2.5, "DD-PBE0": 3.43, "HISS": 3.29, "HSE06, relaxed": 2.54}}, {"site": "O 145 (InGaZn)", "its_metals_in_the_perfect_film_(and_how_many_O_each_has)": "Ga at 1.83 Å (4 O), Zn at 2.08 Å (5 O), In at 2.09 Å (5 O)", "film's_change": {"furthest_move": "O by 1.32 Å", "move_over_0.5_Å": "2 O, 1 Ga, 3 Zn and 1 In", "bonds_broken": "2 In–O, 2 Ga–O and 2 Zn–O", "bonds_made": "2 In–O, 1 Ga–O and 3 Zn–O"}, "atoms_within_3.5_Å_xyz": "In 1.17 0.91 0.27; O 1.13 -1.04 -0.92; O 0.72 -0.12 2.28; O 1.63 1.40 -1.88; O 0.06 2.47 1.47; O -2.53 -0.51 -1.28; O -1.10 2.34 -1.41; O -2.56 1.17 0.90; Zn 0.75 -2.88 0.01; Ga 1.32 -0.31 -2.66; O -0.54 -2.50 1.58; Ga -2.55 1.30 -0.93; Ga -1.11 -1.12 2.74; Ga -1.47 -1.72 -2.24; O 3.18 0.51 0.53; Ga -1.56 1.89 2.24; O -0.50 -0.56 -3.27; O -1.06 -3.07 -0.96; Ga 2.00 -1.45 2.47", "formation_energy_eV": {"r²SCAN": 2.43, "HSE06": 2.73, "DD-PBE0": 3.77, "HISS": 3.89, "HSE06, relaxed": 2.79}, "notes": ["Here or in a minimum beside it the film itself has relaxed for good, for which 0.09 eV, from the search, was added to every method's energy."]}], "lowest_at_charge_0,_from_222_starts": [{"site": "O 145 (InGaZn)", "trapped_electrons": {"of_the_highest_filled_level": "In with 2 O has 42% (and gains 1.04 e)"}, "film's_change": {"furthest_move": "Ga by 1.14 Å", "move_over_0.5_Å": "1 Ga, 1 In, 3 Zn and 4 O", "bonds_broken": "3 In–O, 2 Ga–O and 3 Zn–O", "bonds_made": "1 In–O, 2 Ga–O and 4 Zn–O"}, "atoms_within_3.5_Å_xyz": "In 1.12 0.99 0.09; O 1.38 -1.53 -1.45; O 0.56 -0.21 2.74; O -2.52 -0.49 -1.27; Zn 0.73 -2.84 -0.03; Ga -2.50 1.32 -0.93; O -0.56 -2.46 1.59; O -1.10 2.38 -1.46; O 1.70 1.23 -2.21; O -2.64 1.31 0.90; Ga -1.50 -1.72 -2.25; Ga 1.27 -0.45 -2.91; Ga -1.14 -1.08 2.82; O -0.10 2.65 2.06; O -1.11 -3.05 -0.95; O 2.31 -2.30 1.05; O -0.57 -0.61 -3.37; Ga 1.90 -1.44 2.56", "formation_energy_eV": {"r²SCAN": 2.32, "HSE06": 2.03, "DD-PBE0": 2.1, "HISS": 2.45, "HSE06, relaxed": 2.02}}, {"site": "O 145 (InGaZn)", "trapped_electrons": {"of_the_highest_filled_level": "In with 2 O has 42% (and gains 1.04 e)"}, "film's_change": {"furthest_move": "Ga by 1.14 Å", "move_over_0.5_Å": "2 Ga, 1 In, 3 Zn and 3 O", "bonds_broken": "3 In–O, 3 Ga–O and 3 Zn–O", "bonds_made": "1 In–O, 4 Ga–O and 4 Zn–O"}, "atoms_within_3.5_Å_xyz": "In 1.10 1.04 0.13; O 1.41 -1.57 -1.55; O 0.59 -0.20 2.74; O -2.51 -0.47 -1.28; Zn 0.74 -2.80 -0.08; O -0.54 -2.42 1.56; Ga -2.50 1.35 -0.94; O -1.09 2.42 -1.46; O 1.68 1.28 -2.19; O -2.63 1.34 0.89; Ga -1.12 -1.06 2.80; Ga 1.25 -0.39 -2.92; Ga -1.49 -1.71 -2.27; O -0.07 2.67 2.00; O -1.11 -3.03 -0.96; O 2.32 -2.27 1.00; Ga 1.91 -1.44 2.52; O -0.59 -0.57 -3.39", "formation_energy_eV": {"r²SCAN": 2.6, "HSE06": 2.25, "DD-PBE0": 2.32, "HISS": 2.67, "HSE06, relaxed": 2.24}, "notes": ["Here or in a minimum beside it the film itself has relaxed for good, for which 0.09 eV, from the search, was added to every method's energy."]}], "level_(+2/0)_from_the_conduction_edge_eV": {"r²SCAN": -0.05, "HSE06": -0.23, "DD-PBE0": -0.66, "HISS": -0.42, "HSE06, relaxed": -0.26}, "methods_agree_on_its_sign": true, "notes": ["The defect was undone at 68 minima of charge +2, and gains of up to 0.09 eV were added back at 37 of all 566."], "run_times": ["rough r²SCAN relaxations of a search, in our DFT code, 105 runs (173 to 174 atoms): 57 to 1,492 s each on 4 vCPUs (AMD EPYC, Intel Xeon).", "relaxations with a learned potential, and not DFT, 2 runs (173 atoms): 93 to 99 s each on one shared H100.", "anneals by molecular dynamics, and relaxations with a learned potential, and not DFT, 2 runs (173 atoms): 240 to 331 s each on one shared H100.", "r²SCAN single points at the search's sites, with the search for lower states, in our DFT code, 7 runs (173 atoms): 49 to 132 s each on one H100.", "rough r²SCAN relaxations of a search, in our DFT code, 28 runs (173 atoms): 214 to 1,464 s each on 8 vCPUs (AMD EPYC, Intel Xeon).", "r²SCAN relaxation and single point, in our DFT code, 2 runs (173 atoms): 15 to 20 s each on one H100.", "single points in HSE06, DD-PBE0, HISS, with the search for lower states, in our DFT code, 25 runs (173 to 174 atoms): 39 to 63 s each on one H100.", "HSE06 relaxation and single point, in our DFT code, 11 runs (173 to 174 atoms): 22 to 38 s each on one H100.", "r²SCAN relaxation and single point, in our DFT code, 9 runs (173 to 174 atoms): 162 to 798 s each on 8 vCPUs (AMD EPYC, Intel Xeon).", "single points in r²SCAN, HSE06, DD-PBE0, HISS, with the search for lower states, in our DFT code (174 atoms): 129 s on one H100.", "single points in HSE06, with the search for lower states, in our DFT code (174 atoms): 39 s on one H100.", "the whole cell's rough r²SCAN force constants, by finite differences, in our DFT code, 21 runs (173 atoms): 127 to 184 s each on one H100.", "r²SCAN saddle search and single point, in our DFT code, 14 runs (173 atoms): 199 to 973 s each on 8 vCPUs (AMD EPYC, AMD EPYC 9755, Intel Xeon).", "HSE06 saddle search and single point, in our DFT code, 13 runs (173 atoms): 27 to 42 s each on one H100.", "the molecule O₂ in each method, in our DFT code (2 atoms): 68 s on one H200."]}